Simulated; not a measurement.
{"formula": "PdIn2Ga3", "space_group": "P6_3/mmc", "property": "optical response and colour of a metal", "method": {"name": "r²SCAN", "program": "dft", "known_error": "In our tests on 21 metals, its reflectance near 633 nm missed the measured one by 4 percentage points in the median, but by 19 to 28 in copper, TiN and AuAl₂, and in an earlier test by 38 in VN."}, "notes": ["The spectrum is that of independent particles, without local fields or spin–orbit coupling. The free electrons' damping isn't calculated, but taken as 0.1 eV. The transitions between bands are smeared by 0.1 eV, and their lifetimes, which would smooth peaks and dips, are left out.", "A reflectance is a flat surface's at normal incidence, and the colour is that of its mirror reflection in daylight. They and ε are means over polarisations. The film is free-standing and has that mean ε, and the sunlight is AM1.5G. The sphere is far smaller than the wavelength, and a value for a range is a mean over photon energy.", "The lowest plasmon is taken as the first energy at which ε₁ rises through zero with an ε₂ under 2, or under 5 if that zero is sharp. The strongest peak of energy loss can lie far higher. Over 8 eV ε₁ often grazes zero, so the plasmon can be many eV wide, and another zero could have counted. Its energy hasn't been tested against measurement."], "values": {"unscreened_plasma_energy_of_free_electrons_eV": 7.11, "least_unscreened_plasma_energy_over_polarisations_eV": 5.68, "polarisation_of_plasmon_and_onset": "across c", "lowest_plasmon_eV": 12.85, "interband_onset_eV": null, "reflectance_percent": {"450 nm": 80, "550 nm": 83, "633 nm": 83, "650 nm": 83}, "permittivity_at_633_nm": {"ε1": -36, "ε2": 27}, "interband_ε2": {"0.5 eV": 143, "0.75 eV": 92, "1 eV": 95, "1.25 eV": 76, "1.5 eV": 53, "2 eV": 26, "3 eV": 9.5, "5 eV": 4.1}, "plasmonic_quality_−ε1/ε2_at_633_nm": 1.3, "colour_CIELAB": {"L*": 93, "a*": -1, "b*": 2, "C*": 2}, "sunlight_absorbed_by_an_opaque_piece_percent": 18, "daylight_through_a_10_nm_film_percent": 12, "width_of_hyperbolic_range_eV": 0.0, "absorption_of_a_small_sphere_in_water_um2_per_um3": {"400 to 700 nm": 6.4, "700 to 1350 nm": 1.4}, "mean_interband_ε2_from_800_to_2500_nm": 88}, "structure": {"cell": {"a": 5.416, "c": 8.965}, "sites": [["Pd", "2a", 0, 0, 0], ["In", "4f", "1/3", "2/3", 0.0656], ["Ga", "6h", 0.8323, 0.6646, 0.25]], "relaxed_in": "r²SCAN", "starting_structure": "a calculated one from the Alexandria database"}, "ground_state": {"method": "r²SCAN", "program": "dft", "energy_above_hull_meV_per_atom": 155, "magnetic_order": "none"}, "notes_on_the_results": {"notes": ["The free electrons' plasma energy is 7.11 eV (7.7 across c and 5.7 along c). The plasmon is given for light polarised across c, where the crystal conducts best. With the transitions between bands, the lowest plasmon lies at 12.85 eV, where that polarisation's ε₁ rises through zero and ε₂, with the free electrons' part, is 0.32.", "For light polarised across c, the ε₂ of the transitions between bands is already over 1 at 0.3 eV, the lowest energy that is looked at, so no onset is given. A clear window, in which it stays under 1 just above the plasmon, is looked for only where the plasmon lies under 5 eV.", "At 633 nm, depending on the polarisation, it reflects 86% across c and 77% along c, a contrast of 9 points.", "The absorption of a small sphere of it in water has no strong, clear peak between 0.5 and 5 eV, but rises to 80 μm² per μm³ by 5 eV. The sphere's plasmon needs ε₁ near −3.5 and a small ε₂.", "From 0.87 eV to 1.04 eV, ε₁ is negative for one polarisation and positive for another. But to count as hyperbolic it has to be larger in size than ε₂ in both, and no such range is 0.05 eV wide. Within that stretch it comes nearest at 0.93 eV, where ε is −63 + 111i across c and 1.1 + 79i along c."]}, "run_times": {"this_property": ["r²SCAN single point with independent-particle optics (12 atoms, 320 k-points, 164 bands, k·p interpolation between the k-points): 2.0 min on 4 vCPUs (AMD EPYC)."]}}